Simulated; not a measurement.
{"material": "amorphous SiO₂/largely crystalline HfO₂ with an oxide layer of 75% Lu and 25% Pm", "family": "dipole layers between amorphous silica and largely crystalline hafnia", "design": {"dopant": "Pm", "codopant": "Lu", "share": 75}, "added_cations_1e14_per_cm2": {"Lu": 5.44, "Pm": 1.81}, "method": "Learned potentials made this structure. NEP89 quenched the two films, and PET-MAD relaxed them, and then, with every mass set to 25 u, melted the middle of the stack at 5000 K, held it at 3200 K for 4.5 ps, cooled it to 1400 K in 9 ps and then to 100 K, and relaxed it. r²SCAN in our DFT code at 500 eV (PAW, Γ point, dipole correction) then relaxed it for up to 12 steps, towards 0.12 eV/Å. Atoms tagged 0 stayed where the potentials put them, and those tagged 2 moved as one body. The undoped stacks' and crystalline oxides' values were calculated beforehand in our DFT code, with the same PAW files. A threshold shift is the vacuum step of a blank, which is the same stack with a layer of HfO₂, less this stack's. The learned potential is poor for open 4f shells, so it melted La in place of Pm, and only the DFT relaxation tells the two apart. There Pm is trivalent, with its 4f electrons held in the core, so their levels are left out of the gap.", "check_against_measurements": "This method missed its check: for six elements, differences between mean shifts were 0.32 V off, where 0.25 was allowed and predicting no change gives 0.44. That supports a large change's direction, and not its size. The other quantities are unchecked. No measured shift was compared for Lu. No measured shift was compared for Pm.", "limits": "There is no silicon channel, gate metal or fixed charge, and the layer was put at the interface by hand. The potentials have no explicit long-range electrostatics. PET-MAD's energies favour large dipoles more than r²SCAN's do, so it probably exaggerates differences between layers. The slab's free faces can set its gap. The melt's height is fixed by an assumed volume for each oxide, which the added thickness mostly repeats.", "note": "This is one small glass. Its step scatters from glass to glass by 0.6 to 1.2 V, depending on the layer, so only the mean of many is a prediction. A state's shares are as our DFT code divides it among the atoms, and another division would give other shares.", "caution": "Some of these results are doubtful; see the notes after them.", "zero_of_the_shifts": "The blank only adds HfO₂ to HfO₂, which should shift nothing, yet its vacuum step lies 0.26 ± 0.05 V from that of the stack with no layer, for an unknown cause. So the zero of these shifts is unsure by about that much, and those from the blank were mostly more negative than the measured ones.", "threshold_shift_of_all_cells_V": {"mean": -0.288, "standard_error": 0.068, "cells": 128, "mean_from_the_stack_with_no_layer": -0.024}, "r2SCAN": {"vacuum_step_hafnia_less_silica_eV": -0.543, "slab_gap_eV": 4.31, "highest_filled_state_shares": {"Si": 0.0, "O": 0.9, "Hf": 0.03, "Lu": 0.07, "Pm": 0.0}, "lowest_empty_state_shares": {"Si": 0.02, "O": 0.52, "Hf": 0.39, "Lu": 0.04, "Pm": 0.03}, "threshold_shift_V": -1.549, "largest_force_left_eV_per_angstrom": 0.115, "dopants": {"Lu": {"effective_coordination_number": 5.26, "oxygen_bond_angstrom": 2.207, "share_of_its_oxygens_on_Si": 0.54, "share_of_its_oxygens_on_Hf": 0.46}, "Pm": {"effective_coordination_number": 5.09, "oxygen_bond_angstrom": 2.362, "share_of_its_oxygens_on_Si": 0.55, "share_of_its_oxygens_on_Hf": 0.45}}, "Si_O_Si_bridges": 42, "oxygens_on_one_Si": 12, "O_O_bonds": 0}, "structure_from_the_learned_potentials": {"cell_angstrom": [10.5, 10.5, 29.0], "elements": "Si O Si Si Si O O O O Si O O Si O O O O O Si O O Si O O Si Si O Si O Si O O O O Si O O Si O Si O O O Si Si O Si Si Si O Si O O O Si O O O O O O O O Si O O O O O Si O O O Hf Hf Hf Hf Hf Hf O Hf O Hf O O O O O Hf Hf O O O O Hf O O O Hf O O O O O Hf O O O O Hf Hf Hf Hf O O O O O O O O Hf O Hf O O O Hf O O O O Hf O O O O Hf O Hf O O Hf O O O O Lu O Pm O Lu O Lu Lu Pm O O O O O Lu O Lu", "tags": "11110110001110111110001100100110001001000111100100111100011001000011011112122121111121212221122221111212121121221211221111211221112211222222122211111111111111111111", "positions_angstrom": [[9.208, 8.039, 11.898], [7.62, 1.365, 12.293], [5.584, 8.881, 10.528], [2.198, 7.104, 9.423], [8.864, 7.868, 6.32], [4.881, 4.259, 14.694], [1.268, 5.824, 9.863], [5.533, 2.681, 6.658], [7.373, 4.471, 6.018], [2.384, 2.802, 8.873], [2.314, 7.9, 13.388], [1.984, 3.38, 16.479], [4.977, 6.118, 11.696], [10.433, 10.126, 8.549], [4.376, 9.904, 10.213], [8.564, 1.056, 9.772], [8.672, 8.138, 10.361], [3.322, 1.767, 9.699], [7.691, 7.488, 9.272], [9.747, 3.645, 5.369], [7.304, 3.575, 8.462], [9.928, 2.061, 5.749], [5.185, 7.744, 11.598], [0.276, 8.246, 11.785], [4.35, 5.27, 8.778], [6.373, 3.944, 7.168], [2.496, 8.065, 10.686], [0.784, 9.171, 7.536], [3.167, 4.187, 8.658], [3.077, 6.551, 13.871], [3.588, 5.852, 12.465], [6.188, 0.344, 5.639], [8.029, 0.079, 7.484], [1.421, 7.861, 8.222], [0.59, 4.502, 10.569], [2.064, 2.247, 7.41], [4.922, 0.519, 7.992], [7.296, 0.86, 10.823], [10.311, 8.581, 6.4], [8.949, 4.845, 6.15], [3.718, 6.763, 8.857], [0.657, 4.535, 12.154], [8.722, 6.647, 12.551], [8.478, 4.605, 9.001], [4.631, 0.854, 9.535], [1.906, 10.106, 6.853], [2.13, 1.106, 6.277], [6.286, 4.83, 14.158], [5.07, 1.144, 6.492], [5.334, 5.141, 7.509], [2.178, 0.521, 13.726], [6.787, 9.82, 11.045], [5.914, 1.577, 10.239], [7.639, 5.893, 9.474], [7.746, 10.481, 5.879], [3.649, 1.097, 5.693], [9.071, 6.394, 5.645], [5.033, 5.232, 10.317], [4.18, 6.938, 15.0], [9.815, 1.931, 7.378], [0.899, 1.515, 5.278], [2.0, 10.22, 12.28], [9.45, 4.824, 7.708], [9.256, 0.728, 8.317], [8.181, 7.773, 7.805], [7.981, 8.925, 5.439], [6.128, 5.804, 12.811], [9.427, 4.31, 10.294], [8.751, 1.072, 5.162], [1.8, 8.629, 12.036], [6.186, 8.071, 9.276], [1.134, 3.162, 9.808], [0.054, 5.941, 17.852], [7.08, 9.126, 23.409], [5.252, 1.975, 17.872], [8.83, 6.542, 22.31], [5.327, 1.29, 22.308], [3.608, 5.217, 19.587], [5.327, 6.539, 22.312], [8.791, 8.041, 15.968], [7.167, 6.72, 19.474], [7.444, 6.002, 17.758], [9.02, 5.569, 16.471], [1.997, 3.944, 19.611], [1.826, 10.42, 23.779], [4.368, 3.824, 18.252], [0.082, 5.133, 21.831], [1.794, 6.39, 20.126], [0.079, 9.128, 23.41], [1.827, 6.54, 22.315], [0.075, 10.382, 21.826], [8.912, 0.967, 20.264], [3.661, 8.809, 18.517], [3.576, 10.377, 21.824], [0.079, 3.876, 23.412], [7.079, 2.403, 22.02], [1.826, 2.726, 23.836], [7.121, 2.133, 18.65], [7.121, 0.126, 19.62], [1.819, 8.52, 16.554], [1.746, 9.164, 20.042], [8.83, 7.977, 23.837], [5.353, 1.933, 15.97], [5.327, 10.418, 23.781], [1.807, 7.799, 18.467], [0.079, 7.658, 22.02], [8.969, 6.239, 20.208], [7.088, 3.558, 13.605], [8.826, 10.419, 23.785], [3.395, 10.352, 19.714], [8.829, 1.29, 22.31], [3.579, 9.126, 23.408], [0.089, 10.346, 19.629], [1.828, 7.98, 23.838], [5.287, 6.289, 20.139], [8.733, 3.605, 16.634], [7.08, 10.376, 21.824], [3.577, 7.652, 22.023], [5.235, 0.884, 20.115], [3.161, 6.228, 17.926], [2.522, 2.109, 13.533], [8.955, 2.124, 17.836], [0.078, 2.41, 22.017], [1.764, 2.485, 18.251], [10.216, 3.235, 18.925], [7.079, 7.653, 22.021], [8.825, 5.168, 23.782], [7.5, 9.509, 16.746], [7.195, 8.646, 19.114], [8.569, 0.378, 15.692], [5.328, 2.726, 23.834], [3.574, 5.125, 21.828], [0.155, 5.088, 19.656], [3.35, 1.152, 18.09], [7.076, 5.127, 21.826], [3.577, 2.403, 22.021], [5.326, 5.168, 23.784], [3.577, 3.875, 23.412], [8.83, 2.727, 23.838], [1.825, 1.292, 22.306], [5.943, 10.436, 17.737], [5.328, 7.977, 23.835], [7.078, 3.874, 23.41], [1.828, 5.169, 23.791], [3.575, 0.017, 14.402], [9.928, 2.638, 13.62], [0.787, 0.197, 14.552], [3.553, 4.93, 16.277], [8.648, 0.004, 18.141], [4.07, 9.07, 16.126], [0.399, 0.981, 17.773], [0.049, 9.621, 16.368], [8.672, 9.149, 12.97], [1.136, 3.632, 14.316], [9.161, 0.754, 13.691], [5.111, 1.952, 13.845], [7.231, 5.759, 15.09], [1.734, 1.158, 20.098], [9.933, 5.158, 14.749], [2.212, 5.449, 14.65], [6.297, 9.049, 15.22], [9.033, 4.462, 12.969], [10.478, 8.759, 18.405], [7.522, 7.68, 14.167]]}, "structure_after_r2SCAN": {"cell_angstrom": [10.5, 10.5, 29.0], "elements": "Si O Si Si Si O O O O Si O O Si O O O O O Si O O Si O O Si Si O Si O Si O O O O Si O O Si O Si O O O Si Si O Si Si Si O Si O O O Si O O O O O O O O Si O O O O O Si O O O Hf Hf Hf Hf Hf Hf O Hf O Hf O O O O O Hf Hf O O O O Hf O O O Hf O O O O O Hf O O O O Hf Hf Hf Hf O O O O O O O O Hf O Hf O O O Hf O O O O Hf O O O O Hf O Hf O O Hf O O O O Lu O Pm O Lu O Lu Lu Pm O O O O O Lu O Lu", "tags": "11110110001110111110001100100110001001000111100100111100011001000011011112122121111121212221122221111212121121221211221111211221112211222222122211111111111111111111", "positions_angstrom": [[9.24, 7.984, 11.822], [7.528, 1.143, 12.324], [5.536, 8.833, 10.434], [2.188, 7.068, 9.397], [8.864, 7.868, 6.32], [4.913, 4.055, 14.459], [1.236, 5.795, 9.79], [5.533, 2.681, 6.658], [7.373, 4.471, 6.018], [2.384, 2.802, 8.873], [2.199, 7.747, 13.36], [2.06, 3.076, 16.265], [4.96, 6.111, 11.641], [10.433, 10.126, 8.549], [4.333, 9.87, 10.163], [8.551, 1.064, 9.775], [8.662, 8.111, 10.309], [3.315, 1.765, 9.698], [7.66, 7.457, 9.248], [9.747, 3.645, 5.369], [7.304, 3.575, 8.462], [9.928, 2.061, 5.749], [5.164, 7.732, 11.546], [0.269, 8.392, 11.687], [4.35, 5.27, 8.778], [6.373, 3.944, 7.168], [2.512, 7.961, 10.688], [0.784, 9.171, 7.536], [3.167, 4.187, 8.658], [3.059, 6.438, 13.816], [3.572, 5.805, 12.377], [6.188, 0.344, 5.639], [8.029, 0.079, 7.484], [1.421, 7.861, 8.222], [0.596, 4.472, 10.51], [2.064, 2.247, 7.41], [4.922, 0.519, 7.992], [7.268, 0.794, 10.797], [10.311, 8.581, 6.4], [8.949, 4.845, 6.15], [3.718, 6.763, 8.857], [0.726, 4.471, 12.082], [8.856, 6.538, 12.411], [8.476, 4.595, 8.995], [4.611, 0.837, 9.534], [1.906, 10.106, 6.853], [2.13, 1.106, 6.277], [6.303, 4.655, 13.934], [5.07, 1.144, 6.492], [5.334, 5.141, 7.509], [2.298, 0.399, 13.664], [6.777, 9.752, 10.868], [5.884, 1.552, 10.269], [7.632, 5.87, 9.465], [7.746, 10.481, 5.879], [3.649, 1.097, 5.693], [9.071, 6.394, 5.645], [5.057, 5.207, 10.283], [4.222, 6.811, 14.875], [9.815, 1.931, 7.378], [0.899, 1.515, 5.278], [2.19, 10.115, 12.214], [9.45, 4.824, 7.708], [9.256, 0.728, 8.317], [8.181, 7.773, 7.805], [7.981, 8.925, 5.439], [6.133, 5.816, 12.74], [9.428, 4.279, 10.277], [8.751, 1.072, 5.162], [1.821, 8.56, 12.011], [6.134, 7.983, 9.206], [1.096, 3.127, 9.748], [0.124, 5.569, 17.636], [7.158, 8.718, 23.175], [5.37, 1.68, 17.648], [8.908, 6.134, 22.076], [5.405, 0.882, 22.074], [3.681, 4.846, 19.385], [5.406, 6.131, 22.077], [8.837, 7.802, 15.754], [7.229, 6.379, 19.27], [7.478, 5.696, 17.54], [9.069, 5.25, 16.296], [2.074, 3.569, 19.361], [1.904, 10.013, 23.545], [4.474, 3.506, 18.04], [0.161, 4.725, 21.597], [1.857, 6.011, 19.898], [0.157, 8.72, 23.176], [1.906, 6.132, 22.081], [0.153, 9.974, 21.592], [8.996, 0.586, 20.058], [3.784, 8.489, 18.288], [3.654, 9.97, 21.59], [0.157, 3.468, 23.178], [7.157, 1.995, 21.786], [1.904, 2.319, 23.601], [7.254, 1.752, 18.402], [7.204, -0.221, 19.42], [1.96, 8.238, 16.343], [1.849, 8.817, 19.805], [8.908, 7.569, 23.603], [5.607, 1.774, 15.774], [5.406, 10.01, 23.546], [1.935, 7.464, 18.253], [0.157, 7.251, 21.786], [9.036, 5.848, 19.969], [7.044, 3.44, 13.214], [8.904, 10.011, 23.55], [3.485, 10.028, 19.474], [8.908, 0.883, 22.076], [3.657, 8.718, 23.174], [0.158, 9.976, 19.392], [1.906, 7.572, 23.604], [5.362, 5.912, 19.924], [8.793, 3.298, 16.397], [7.158, 9.968, 21.59], [3.656, 7.244, 21.788], [5.32, 0.546, 19.899], [3.259, 5.896, 17.744], [2.662, 1.975, 13.412], [9.034, 1.71, 17.47], [0.156, 2.002, 21.783], [1.817, 2.116, 18.005], [10.305, 2.846, 18.601], [7.157, 7.245, 21.787], [8.903, 4.76, 23.548], [7.573, 9.238, 16.567], [7.218, 8.305, 18.88], [8.655, 0.284, 15.656], [5.406, 2.318, 23.6], [3.652, 4.718, 21.594], [0.229, 4.688, 19.413], [3.462, 0.827, 17.834], [7.154, 4.719, 21.592], [3.655, 1.995, 21.787], [5.404, 4.76, 23.55], [3.655, 3.467, 23.178], [8.908, 2.319, 23.603], [1.904, 0.884, 22.072], [5.991, 10.123, 17.503], [5.407, 7.57, 23.601], [7.156, 3.466, 23.176], [1.906, 4.762, 23.557], [3.673, -0.095, 14.385], [9.974, 2.466, 13.363], [0.869, 0.071, 14.42], [3.622, 4.615, 16.117], [8.762, -0.414, 17.986], [4.179, 8.874, 15.995], [0.491, 0.585, 17.517], [0.164, 9.248, 16.156], [8.618, 9.021, 12.911], [1.18, 3.463, 14.15], [9.186, 0.601, 13.616], [5.187, 1.803, 13.692], [7.329, 5.465, 14.884], [1.805, 0.798, 19.85], [10.013, 4.935, 14.589], [2.258, 5.267, 14.56], [6.335, 8.833, 15.054], [9.057, 4.323, 12.822], [10.588, 8.38, 18.162], [7.483, 7.441, 13.99]]}, "notes_on_the_results": {"known_limit": "Where our DFT code holds a lanthanide's 4f shell in the core, it uses pslibrary's PAW files with an added f projector. That projector was set by agreement with VASP, so a repeat in VASP isn't wholly independent. "}, "run_times": ["melt and quench of 2 cells with the learned potential PET-MAD, 64 runs (164 atoms): 2,552 to 5,030 s each on 4 vCPUs (AMD EPYC, Intel Xeon).", "r²SCAN relaxation in our DFT code, 128 runs (164 atoms): 147 to 1,136 s each on 16 vCPUs (AMD EPYC, Intel Xeon).", "HSE06 single point in our DFT code, 4 runs (164 atoms): 464 to 1,301 s each on 16 vCPUs (AMD EPYC, Intel Xeon)."]}